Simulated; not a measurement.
{"formula": "Sr2Cu2ZnAl", "space_group": "Ibam", "property": "orbital make-up of the electronic states", "method": {"name": "r²SCAN, with Löwdin's projections of the states", "program": "our DFT code", "known_error": "In our tests on 61 crystals, our DFT code and VASP agreed within 0.05 eV on a centre and 1 point on a share nine times in ten, but another choice of orbitals often changes a share by 10 to 60% of itself, and typically moves a centre by 0.1 eV, or by 0.3 for an early metal's d and 0.7 for a metal's p."}, "notes": ["Our DFT code projects the states on free atoms' orbitals, made orthogonal by Löwdin's method, and our own script averages over energy, so counts and shares are approximate.", "A shell's centre is the mean energy of the middle 80% of its filled states, over all its element's atoms, and its marks are the means around their 10% and 90% points. Its count includes its share of the bonds, so a formally empty shell has one too.", "In our tests against measurement (in arXiv:1505.05245 and arXiv:2007.11150), r²SCAN put the d states of Zn and Cd 1.6 to 3.2 eV too high.", "Energies are from the Fermi level, and states are counted down to −12 eV, or −17 for Zn 3d and Al 3p. A shell may have gaps between its marks, so its centre is a mean and needn't be a level. Weight in a distant band can pull a mark far out, and the centre too.", "Densities of states are of both spins, and are converged to about 5%, except beside narrow peaks and in dips. Those at the Fermi level are averaged over about 0.1 eV, so beside a steep edge they take in its tail.", "The rest of the states lies in shells that aren't named, such as most elements' outer s, or in no orbital, as between the atoms. Most metals' empty p shells aren't projected on, so their neighbours' counts and shares take in part of that weight.", "The empty d shell of Sr is projected on for the shares, and not for the counts.", "The d shell of Sr is wide enough to take in part of the neighbours' states, so its weight at the Fermi level can be too high."], "structure": {"cell": {"a": 6.063, "b": 15.742, "c": 6.022}, "sites": [["Sr", "8j", 0.2447, 0.1614, 0], ["Cu", "8j", 0.2445, 0.4153, 0], ["Zn", "4a", 0, 0, 0.25], ["Al", "4b", 0.5, 0, 0.25]], "relaxed_in": "r²SCAN", "starting_structure": "a calculated one from the Alexandria database"}, "values": {"filled_shells": {"Cu 3d": {"electrons_per_atom": 9.8, "centre_eV": -3.11, "lower_mark_eV": -3.6, "upper_mark_eV": -2.7}, "Zn 3d": {"electrons_per_atom": 10.0, "centre_eV": -7.31, "lower_mark_eV": -7.5, "upper_mark_eV": -7.1}, "Al 3p": {"electrons_per_atom": 2.9, "centre_eV": -2.68, "lower_mark_eV": -6.1, "upper_mark_eV": -0.3}}, "states_at_the_fermi_level_per_eV_per_atom": 0.69, "mean_states_per_eV_per_atom_in_ranges_from_the_fermi_level": {"−1.5 to 0 eV": 0.48, "−0.3 to 0 eV": 0.61, "0 to 0.3 eV": 0.62, "0 to 1.5 eV": 0.59}, "shares_at_the_fermi_level_percent": {"Sr 4d": 42, "Al 3p": 21, "Cu 3d": 5, "the rest": 31}, "states_at_the_fermi_level_per_eV_per_atom_of_its_element": {"Sr 4d": 0.88, "Cu 3d": 0.11, "Zn 3d": 0.011, "Al 3p": 0.89}}, "ground_state": {"method": "r²SCAN", "program": "our DFT code", "energy_above_hull_meV_per_atom": 92, "magnetic_order": "none"}, "notes_on_the_results": {"notes": ["Within 1.5 eV of the Fermi level the density of states, per eV and atom and averaged over about 0.1 eV, is highest (0.87) at +1.30 eV. Within 1.5 eV of the Fermi level it is lowest (0.35) at the lower end of that range."]}, "run_times": {"this_property": ["Our DFT code, r²SCAN single point with density of states, 2 runs (12 atoms, 7×7×7 k-mesh, 12×12×12 k-mesh for the density of states): 44 to 60 s each on 16 vCPUs (AMD EPYC).", "Of these, the runs added for the analysis of the shells (methods run: r²SCAN) used 16 vCPU-minutes.", "Of these, the runs added for the analysis of the Fermi level (methods run: r²SCAN) used 12 vCPU-minutes.", "A calculation may also rest on runs that weren't added for it."]}}